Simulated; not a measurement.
{"formula": "Pd12CuAl3", "space_group": "P4/mmm", "property": "Bader charges", "method": {"name": "r²SCAN, with Bader's analysis of the density", "program": "our DFT code", "known_error": "In our tests on over 100 crystals, our DFT code's and VASP's mean charges of an element differed by 0.01 e in the median, and by about 0.3 e at most, in perchlorates, where our DFT code's match a calculation with all the electrons."}, "notes": ["Sites are numbered by element in the order of the structure's list, and are given only where an element's atoms differ by 0.05 e or more.", "A Bader charge is not an oxidation state: in a salt it's usually smaller, and in an alloy it also counts how the atoms share the space.", "Our own script averages the atoms' charges, and gives any maximum of the density on a bond between two like atoms of a non-metal or metalloid to those atoms.", "Electrons between the atoms, as in an electride, count as an atom's unless the density has a maximum there."], "values": {"mean_charges_e": {"Pd": -0.47, "Cu": 0.31, "Al": 1.78}, "charges_of_unlike_sites_e": {"Pd1": -0.14, "Pd2": -0.58, "Pd3": -0.54, "Pd4": -0.36, "Pd5": -0.6, "Al1": 1.74, "Al2": 1.8}, "mean_basin_volumes_Å3": {"Pd": 16.5, "Cu": 11.3, "Al": 7.1}}, "structure": {"cell": {"a": 3.882, "c": 15.315}, "sites": [["Pd", "1a", 0, 0, 0], ["Pd", "1b", 0, 0, 0.5], ["Pd", "2g", 0, 0, 0.2488], ["Pd", "4i", 0, 0.5, 0.1246], ["Pd", "4i", 0, 0.5, 0.3741], ["Cu", "1c", 0.5, 0.5, 0], ["Al", "1d", 0.5, 0.5, 0.5], ["Al", "2h", 0.5, 0.5, 0.249]], "relaxed_in": "r²SCAN", "starting_structure": "a calculated one from the Alexandria database"}, "ground_state": {"method": "r²SCAN", "program": "our DFT code", "energy_above_hull_meV_per_atom": 60, "magnetic_order": "none"}, "run_times": {"this_property": ["Our DFT code, r²SCAN single point with Bader charges (16 atoms, 864 k-points): 30 s on 16 vCPUs (Intel Xeon)."]}}